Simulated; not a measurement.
{"formula": "Cu2ZnSiTe2S2", "space_group": "C2", "property": "point defect", "of": {"defect": "V on Zn's site"}, "method": {"name": "HSE06 supercell at one k-point, with the atoms held where r²SCAN left them after a search in PBEsol, and corrected for its size", "program": "VASP 6.6.1, with our DFT code for the band gap and the permittivities, and pydefect 0.10.1 for the correction", "known_error": "Twelve levels of V to Ni in five semiconductors, none an oxide or halide, lay 0.2 eV too near the valence band on average and up to 0.75."}, "notes": ["Charges from +3 to −3 were calculated, in a supercell of 48 atoms whose images lie 10.5 Å apart. There, at one mean-value k-point, away from Γ, VASP relaxed 42 defect structures with PBEsol, and then, with r²SCAN, the best at each charge that the defect held. A relaxation stops, often at its first step in the second functional, once it is predicted to gain under 4 meV more in the first or 8 meV in the second, and that gain is counted. One that runs out of steps may have up to 50 meV left. The size correction (after Kumagai and Oba) uses a static permittivity of 10.8 to 11.4 by axis.", "Where V has a partly filled d or f shell, its levels are less sure, since its structures and spins come from semilocal functionals, and a hybrid too can misplace such a shell.", "Only the nearest neighbours are listed, so longer bonds may be left out.", "The remaining notes are on the crystal's structure and ground state.", "r²SCAN puts Cu's and Ag's filled d levels too high, so such a compound's gap is typically 0.6 to 1.1 eV too narrow, and can close."], "values": {"host_band_gap_eV": 1.78, "stable_charges": [1, 0], "transition_levels": [{"charges": "+1/0", "above_valence_band_eV": 0.26, "below_conduction_band_eV": 1.52}]}, "structure": {"cell": {"a": 12.405, "b": 5.602, "c": 5.575, "beta": 115.35}, "sites": [["Cu", "4c", 0.2496, 0, 0.3062], ["Zn", "2a", 0, 0.4745, 0], ["Si", "2b", 0, 0.0402, 0.5], ["Te", "4c", 0.1335, 0.7689, 0.871], ["S", "4c", 0.1192, 0.245, 0.383]], "relaxed_in": "r²SCAN", "starting_structure": "a calculated one from the Open Quantum Materials Database"}, "ground_state": {"method": "r²SCAN", "program": "our DFT code", "energy_above_hull_meV_per_atom": 54, "magnetic_order": "none"}, "notes_on_the_results": {"notes": ["VASP then ran HSE06 on six of the defect's structures and on the perfect cell, with the atoms held. Those are the states that were stable in r²SCAN or might become so, with any other spin that lay lowest in PBEsol but that neither of the two could hold, and the hybrid hasn't tested any other charge. The valence-band top is the perfect cell's highest level, moved by r²SCAN's step from its k-point to the true top, and the gap of 1.8 eV is HSE06's by our DFT code. These values leave out spin–orbit coupling, which narrows the ground state's gap by 0.07 eV.", "As the Fermi level rises through the gap, the defect's charge goes from +1 to 0. (+1/0) lies 0.26 eV above the valence-band top and 1.52 eV below the conduction-band bottom. No negative state was found to be stable in the gap (though the crossing (0/−1) lies only 0.05 eV inside the conduction band).", "Counting from the valence-band top, the study from r²SCAN's energies, in the same gap, has (+1/0) at 0.68 eV.", "At a charge of +1, with two unpaired electrons and 86% of the atoms' spin on one V, it has 2 S at 2.38 Å and 2 Te at 2.70 Å, where Zn had 2 S at 2.39 Å and 2 Te at 2.65 Å. At a charge of 0, with three unpaired electrons and 94% of the atoms' spin on one V, it has 2 S at 2.38 to 2.47 Å and 2 Te at 2.69 to 2.73 Å, where Zn had 2 S at 2.39 Å and 2 Te at 2.65 Å, and lies 0.3 Å off the site.", "In HSE06 some of the charge is in a band at a charge of +3 and +2, so those are left out."]}, "run_times": {"this_property": ["Our DFT code, r²SCAN single point (8 atoms, 48 k-points): 9 s on 4 vCPUs (Intel Xeon 6975P-C).", "Our DFT code, HSE06 single point with band energies (8 atoms, 100 k-points, bands at 3 k-points): 2.0 min on 16 vCPUs (AMD EPYC).", "Our DFT code, r²SCAN single point with band energies (8 atoms, 135 k-points, bands at 4 k-points): 13 s on 4 vCPUs (AMD EPYC).", "Our DFT code, r²SCAN DFPT Γ-point phonons, permittivity and Born charges with their ground state (8 atoms, 128 k-points, further k-points of its own for the field's response): 2.9 min on 4 vCPUs (AMD EPYC 9R45).", "pydefect, finite-size charge corrections, 52 runs: 2 to 5 s each on 4 vCPUs, summing to 2.2 min.", "Its runs, timed or not, include those on the perfect crystal, and the semilocal search for the defect's structures."]}}